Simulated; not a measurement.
{"formula": "Y6Rh2Al", "space_group": "Immm", "property": "a calculation that gave no result", "of": {"calculation": "a search for hops corrected by DFT", "settings": {"ion": "Y", "by": "interstitial", "directions": 3}}, "method": {"name": "a search for hops corrected by DFT, for the crystal as relaxed in r²SCAN", "program": "UPET 0.3.1, and the DFT code"}, "structure": {"cell": {"a": 9.38, "b": 9.607, "c": 10.268}, "sites": [["Y", "8l", 0, 0.304, 0.2379], ["Y", "8m", 0.1913, 0, 0.1713], ["Y", "8n", 0.2844, 0.3206, 0], ["Rh", "4g", 0, 0.1723, 0], ["Rh", "4i", 0, 0, 0.3699], ["Al", "2b", 0, 0.5, 0.5], ["Al", "2d", 0.5, 0, 0.5]], "relaxed_in": "r²SCAN", "starting_structure": "a calculated one from the Alexandria database"}, "ground_state": {"method": "r²SCAN", "program": "dft", "energy_above_hull_meV_per_atom": 5, "magnetic_order": "none"}, "notes_on_the_results": {"notes": ["No barrier is given for interstitial Y in all three directions, since one candidate hop's saddle wasn't reached or wasn't sought, and the learned potential's rough energy halfway along it, 0.81 eV in this supercell, leaves open that this hop gives a lower path, once 0.34 eV is allowed for that energy's error. The search ran in the learned potential PET-MAD, in a supercell of 72 atoms that repeats every 13.4 Å, with the crystal's lattice held. The interstitial is neutral, since the crystal is a metal. As the potential relaxes it in this supercell, without DFT, the interstitial can rest in several forms. Form A is a pair of Y atoms 2.79 Å apart that share one Y1 site. Form B, which is 0.18 eV higher, is a pair of Y atoms 2.75 Å apart that share one Y2 site. Form C, which is 0.23 eV higher, is at (0.00, 0.25, 0.42), with 2 Rh at 2.81 to 2.95 Å, 3 Y at 2.88 to 2.93 Å and 1 Al at 2.98 Å. Form D, which is 0.23 eV higher, is a pair of Y atoms 2.84 Å apart that share one Y1 site. In r²SCAN, form B is the lowest, and form A is 0.25 eV higher, form C is 0.27 eV higher and form D is 0.28 eV higher. Energies are counted from the interstitial's lowest form, and the potential's values, in the same supercell, are in brackets. Those values, all of the potential's other figures below and the lengths of the hops come from structures that the potential relaxed and DFT didn't. The potential's figures are counted from its own lowest form, which it puts 0.18 eV below the one that is lowest in r²SCAN. The interstitial's hops calculated in r²SCAN are one from form B to form A, in which 3 atoms move together, by 1.82, 1.33 and 1.33 Å, with its saddle at 0.00 eV (0.20); one from form B to form B, in which 3 atoms move together, by 1.43, 1.43 and 1.24 Å, at 0.05 eV (0.37); one from form C to form C, of 1.58 Å along c, at 0.31 eV (0.27); one from form D to form D, in which 3 atoms move together, by 2.71, 1.33 and 1.33 Å, at 0.31 eV (0.28); one from form C to form D, of 1.33 Å, at 0.31 eV (0.27); one from form B to form C, in which 2 atoms move together, by 3.81 and 1.33 Å, at 0.47 eV (0.49); one from form A to form C, in which 2 atoms move together, by 3.59 and 1.33 Å, at 0.47 eV (0.52); one from form A to form D, in which 4 atoms move together, by 2.63, 2.21, 1.33 and 1.33 Å, at 0.48 eV (0.33); one from form A to form C, in which 3 atoms move together, by 2.63, 2.20 and 1.33 Å, at 0.48 eV (0.33); another from form A to form C, in which 3 atoms move together, by 2.63, 2.20 and 1.33 Å, at 0.49 eV (0.33); one from form C to form D, in which 3 atoms move together, by 2.58, 2.20 and 1.53 Å, at 0.66 eV (0.48); one from form D to form D, in which 4 atoms move together, by 2.58, 2.21, 1.53 and 1.33 Å, at 0.66 eV (0.48); one from form A to form D, in which the interstitial only turns in place, 2 atoms moving by 1.86 and 1.28 Å, at 0.69 eV (0.51); one from form B to form D, in which 3 atoms move together, by 2.98, 1.53 and 1.33 Å, at 0.70 eV (0.51); one from form B to form A, in which 3 atoms move together, by 3.30, 1.49 and 1.33 Å, at 0.77 eV (0.76). The potential's own energies, on structures that it relaxed and DFT didn't, give 0.48 eV in this supercell. Taken as they stand, DFT's give a path in all three directions at 0.66 eV. That figure fails a check, so it may be far off, and doesn't count as a value. DFT starts each form from the potential's structure, and can relax it into another, so two forms with one energy in DFT may have become the same. In the supercell the potential has 0.33 eV for the saddle that limits its own easiest path, and on the same structures, with no atom moved, a second potential, PET-OMat, has 0.19 eV."]}, "run_times": {"this_calculation": ["The learned potential PET-MAD, relaxations and nudged elastic bands for an interstitial's hops, then single points of the smaller cell in PET-OMat (73 atoms, at least 30 paths, minima and saddles relaxed again with 289 atoms): 59 min on 16 vCPUs (AMD EPYC).", "The learned potential PET-MAD, finite-difference Hessian to precondition DFT's steps, 19 runs (73 atoms): 43 to 75 s each on 4 vCPUs, summing to 19 min.", "r²SCAN single point, 89 runs (73 atoms, 3×3×3 k-mesh): 52 s to 7.7 min each on 16 vCPUs, summing to 5.0 h.", "Together these used 97 vCPU-hours."]}}